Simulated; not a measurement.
{"formula": "WO3", "space_group": "P2_1/c", "property": "effective masses", "method": {"name": "r²SCAN without spin–orbit coupling or phonons, as the bare bands' conductivity masses, averaged over each edge's carriers at 300 K", "program": "The DFT code and BoltzTraP2 26.3.1", "known_error": "In our tests against HSE06 with spin–orbit coupling, r²SCAN's mean masses were 8% off for the electrons of 12 semiconductors and 13% off for the holes of nine, which were mostly too light."}, "notes": ["A carrier's mass is the harmonic mean over directions.", "The distance to the next band is the least at one k-point, among the states within 0.1 eV of the edge.", "Spin–orbit coupling on its heavy atoms can change the masses markedly.", "The remaining notes are on the crystal's structure and ground state.", "The gap in r²SCAN is typically 20 to 30% too narrow, by our tests."], "values": {"electron_mass_mₑ": 0.46, "electron_masses_by_direction_mₑ": {"along a": 0.28, "along b": 0.35, "normal to the ab plane": 47}, "electron_density_of_states_mass_mₑ": 1.5, "effective_density_of_conduction_states_at_300_K_per_cm3": 4.4e+19, "conduction_bottom_at": "Γ", "distance_to_the_next_conduction_band_eV": 0.0, "hole_mass_mₑ": 3.0, "hole_masses_by_direction_mₑ": {"along b": 1.6, "along a": 2.8, "normal to the ab plane": 29}, "hole_density_of_states_mass_mₑ": 7.2, "effective_density_of_valence_states_at_300_K_per_cm3": 4.9e+20, "valence_top_at": "Γ", "distance_to_the_next_valence_band_eV": 0.0}, "measured": ["Measured: electron mass 0.9 m_e (298 K, approximate value)."], "structure": {"cell": {"a": 7.341, "b": 7.554, "c": 10.603, "beta": 133.12}, "sites": [["W", "4e", 0.0331, 0.0301, 0.2807], ["W", "4e", 0.4688, 0.5255, 0.7168], ["O", "4e", 0.0229, 0.2406, 0.7353], ["O", "4e", 0.2134, 0.0106, 0.9951], ["O", "4e", 0.2238, 0.0355, 0.5055], ["O", "4e", 0.2787, 0.5339, 0.2787], ["O", "4e", 0.2801, 0.5336, 0.7807], ["O", "4e", 0.5026, 0.7405, 0.2206]], "relaxed_in": "r²SCAN", "starting_structure": "a measured one from the Crystallography Open Database"}, "ground_state": {"method": "r²SCAN", "program": "dft", "energy_above_hull_meV_per_atom": 0, "magnetic_order": "none"}, "notes_on_the_results": {"notes": ["Two bands meet at the valence top."]}, "run_times": {"this_property": ["r²SCAN single point with band energies, 6 runs (32 atoms, 3×3×3 k-mesh): from 13 s (bands at 46 k-points) to 40 s (bands at 320 k-points) on 16 vCPUs (AMD EPYC), summing to 3.0 min.", "BoltzTraP2, band interpolation and Boltzmann transport (32 atoms, 12 bands, 805 irreducible k-points): 22 s on 4 vCPUs (Intel Xeon).", "Together these used 50 vCPU-minutes."]}}